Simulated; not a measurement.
{"formula": "Ag2MgCoF6", "space_group": "P2_1/c", "property": "altermagnetism and spin splitting", "method": {"name": "r²SCAN+U (U = 2.3 eV on Co)", "program": "dft", "known_error": "Its classing of a given order agreed with a second analysis for all 137 antiferromagnets in our tests, and r²SCAN overstated the largest splitting by 40% in the one metal that we set against photoemission (Yang et al., arXiv:2405.12575)."}, "notes": ["These values belong to the calculated collinear order, which may well not be the real one, and another order would have others.", "The remaining notes are on the crystal's structure and ground state.", "In our tests on five chlorides and bromides, the gap in r²SCAN with a U was up to 1.5 eV too narrow. We have tested no fluoride, whose gap may be several eV too narrow.", "r²SCAN+U can choose the wrong magnetic order, or give one to a crystal that really has none."], "caution": "The crystal's structure or ground state is in some doubt; see the notes after the results.", "values": {"is_altermagnet": true, "largest_spin_moment_within_a_sphere_μB": 2.65, "wave_type": "d", "mean_splitting_in_the_top_1_eV_of_filled_states_eV": 0.008, "mean_splitting_in_the_bottom_1_eV_of_empty_states_eV": 0.002, "largest_splitting_in_those_filled_states_eV": 0.065, "is_clearly_below_other_sorts_of_order": false, "best_other_order_less_best_altermagnet_meV_per_magnetic_atom": -0.1}, "structure": {"cell": {"a": 5.594, "b": 5.583, "c": 9.615, "beta": 125.43}, "sites": [["Ag", "4e", 0.2439, 0.0238, 0.7504], ["Mg", "2a", 0, 0, 0], ["Co", "2d", 0.5, 0, 0.5], ["F", "4e", 0.1757, 0.2273, 0.4563], ["F", "4e", 0.2296, 0.7223, 0.4594], ["F", "4e", 0.3263, 0.0149, 0.246]], "relaxed_in": "r²SCAN+U (U = 2.3 eV on Co)", "starting_structure": "a calculated one from the Alexandria database"}, "ground_state": {"method": "r²SCAN+U", "program": "dft", "energy_above_hull_meV_per_atom": 2, "magnetic_order": "antiferromagnetic", "kind_of_order_is_decided_in_this_method": false}, "notes_on_the_results": {"notes": ["In the calculated order, spins are opposed in 2/3 of the Co–Co pairs at 5.57 Å and in none at 7.84 Å. The real crystal's pattern can be another.", "It is an altermagnet, of d-wave type. No translation or inversion takes one spin's atoms to the other's, but a twofold screw rotation does. So the two spins' bands are split, with a sign that changes across two surfaces through Γ. Of the orders that were searched, the best that isn't an altermagnet lies within 0.5 meV per Co of it, which is too close to rank. That compares the best order of each sort on the structure and k-points of the search's rougher runs, and so leaves out what each gains by relaxing. The two oppose about the same shares of the near pairs of spins, so a list of orders by those shares may show them as one. An order that alternates from cell to cell is no altermagnet. For each of the 7 distinct ways to double the cell, the one that is most like this order was also run, with no atom moved from this order's own relaxed structure. The lowest of those, which alternates across the (1 1 −1) planes, lies within 0.5 meV per Co of it, which is too close to rank. The energy that is given for the best other order counts the lowest of the doubled cells too.", "The splittings leave out spin–orbit coupling, and are between each band and the same band of the other spin at its k-point. A mean splitting is over a mesh of 1,009 k-points that is skewed to keep off the planes where symmetry allows no splitting. The largest splitting found in the top 1 eV of the filled states is 0.065 eV, between −0.85 and −0.79 eV from the valence top, at a point near k = (0.05, 0.17, 0.23). Bands are paired in order of energy, which understates a splitting where they cross. Here k is in the reciprocal axes of the conventional cell.", "The remaining notes are on the crystal's structure and ground state.", "The magnetic order is undecided, since the lowest states are too close to rank with confidence.", "The gap depends on the order: in r²SCAN+U and on the same k-points, another state, with a net moment of 3.0 μB per formula unit, has a gap that is 0.07 eV narrower."]}, "run_times": {"this_property": ["r²SCAN+U single point with band energies, 2 runs (20 atoms, 150 k-points, bands at 252 k-points, spin-polarised): 51 to 53 s each on 16 vCPUs (AMD EPYC).", "r²SCAN+U single point, 8 runs (spin-polarised): from 19 s (20 atoms, 96 k-points) to 53 s (40 atoms, 48 k-points) on 16 vCPUs (AMD EPYC), summing to 5.1 min.", "Together these used 1.8 vCPU-hours."]}}